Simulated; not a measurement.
{"formula": "Dy2Y2BICl4", "space_group": "C2/m", "property": "band gap", "method": {"name": "HSE06, without phonons or spin–orbit coupling", "program": "our DFT code", "known_error": "In our tests HSE06 closed several narrow gaps, of up to 0.3 eV, and an optical one of 0.75 eV. A zero can also be false where the real crystal has a lower symmetry."}, "notes": ["The calculation keeps the crystal's symmetry, so it could miss a gap that needs orbitals or charges to order, or atoms to pair.", "The remaining notes are on the crystal's structure and ground state.", "Dy is calculated as trivalent, with its 4f electrons held in the core, so their moment and levels are left out. Its PAW file is pslibrary's, regenerated with an added f projector that was set by agreement with VASP.", "The ground state's values with spin–orbit coupling are our DFT code's without it, plus the changes that VASP finds in r²SCAN, since our DFT code can't add it with our PAW files that hold 4f electrons in the core."], "structure": {"cell": {"a": 16.871, "b": 3.878, "c": 8.385, "beta": 106.38}, "sites": [["Dy", "4i", 0.5038, 0, 0.2019], ["Y", "4i", 0.1524, 0, 0.0824], ["B", "2a", 0, 0, 0], ["I", "2c", 0, 0, 0.5], ["Cl", "4i", 0.3305, 0, 0.1447], ["Cl", "4i", 0.3246, 0, 0.6806]], "relaxed_in": "r²SCAN+rVV10", "starting_structure": "a calculated one from the Open Quantum Materials Database"}, "values": {"band_gap_eV": 0.0}, "ground_state": {"method": "r²SCAN+rVV10", "program": "our DFT code", "energy_above_hull_meV_per_atom": 18, "band_gap_eV": 0.0, "band_gap_with_spin_orbit_eV": 0.0, "magnetic_order_without_4f_moments": "none"}, "notes_on_the_results": {"notes": ["The remaining notes are on the crystal's structure and ground state.", "Dy is really divalent in salts such as its diiodide, but is held trivalent here. This crystal's salt-forming anions can't take three electrons from each Dy, so it may really hold Dy²⁺, with another gap, volume and energy, or lie above a mixture that does."]}, "run_times": {"this_property": ["Our DFT code, HSE06 single point with band energies (10 atoms, 80 k-points, bands at 11 k-points): 7.0 min on 16 vCPUs (Intel Xeon)."]}}